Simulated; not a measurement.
{"formula": "ZnPt2RhO6", "space_group": "Cmmm", "property": "phonon spectrum", "method": {"name": "harmonic phonons by finite displacements in r²SCAN", "program": "Our DFT code for the forces and phonopy 4.13 for the interpolation, with our own scripts for the force constants and sums", "known_error": "In our tests of r²SCAN, 11 of 136 crystals with a measured structure had an imaginary mode, and in 7 crystals whose lowest mode was at 20i to 73i cm⁻¹, VASP's lay within 9 cm⁻¹ of it."}, "notes": ["The force constants are from frozen waves at 9 distinct wavevectors, on a superlattice that is at least 12 Å across.", "The electrons are smeared by 0.15 eV, which weakens any anomaly that comes from the Fermi surface.", "The zone's boundary is listed only where a wave doubles the cell.", "The k-points can move a metal's low modes far: in our tests a denser mesh raised one by half in one metal, and made a large imaginary one real in another.", "The spectrum is that of this magnetic state, and weak moments that the real metal lacks could hide an instability.", "The dispersion's lines are in the reciprocal axes of the conventional cell, and run from Γ up to the wave that doubles the primitive cell. A point with * is interpolated, which is least sure for the lowest branches, and can make a real mode imaginary.", "A negative frequency is an imaginary one.", "Wavevectors q are in the reciprocal axes of the conventional cell. After ≡ comes the shortest equivalent one.", "The values leave out spin–orbit coupling.", "The remaining notes are on the crystal's structure and ground state.", "Without a U, r²SCAN can turn an insulating oxide or halide with moments into a metal.", "r²SCAN can give a metal moments that are too large, or that the real one lacks, and can choose the wrong order."], "caution": "Some of these results are doubtful; see the notes after them.", "values": {"has_imaginary_modes": true, "most_imaginary_frequency_cm-1": -152, "most_imaginary_at": "q = (1/2, 1/2, 1/4)", "highest_frequency_cm-1": 746, "optical_frequencies_at_gamma_cm-1": [88, 127, 127, 130, 153, 184, 205, 238, 263, 270, 279, 342, 387, 409, 483, 486, 525, 558, 570, 611, 616, 643, 657, 685, 703, 729, 736], "frequencies_at_zone_boundary_cm-1": {"q = (1/2, 1/2, 1/2)": [-52, 118, 123, 152, 162, 167, 180, 208, 216, 219, 221, 272, 279, 342, 373, 410, 411, 459, 478, 492, 536, 578, 596, 607, 616, 642, 646, 656, 734, 741], "q = (1/2, 1/2, 0)": [5, 66, 80, 85, 98, 125, 128, 175, 179, 180, 181, 254, 260, 332, 354, 358, 394, 436, 467, 532, 562, 585, 598, 619, 635, 651, 686, 698, 727, 738], "q = (1, 0, 0) ≡ (0, 1, 0)": [39, 46, 92, 114, 116, 148, 152, 154, 160, 181, 201, 222, 313, 322, 359, 369, 405, 409, 444, 562, 578, 588, 591, 591, 607, 629, 674, 711, 721, 736], "q = (1, 0, 1/2)": [71, 86, 126, 150, 155, 190, 198, 208, 208, 216, 245, 273, 277, 280, 393, 397, 439, 485, 491, 535, 562, 570, 573, 623, 625, 627, 638, 676, 717, 746], "q = (0, 0, 1/2)": [74, 126, 138, 149, 155, 177, 186, 212, 213, 219, 225, 261, 267, 324, 391, 400, 430, 458, 474, 488, 532, 535, 587, 607, 621, 626, 635, 667, 732, 746]}, "dispersion_cm-1": {"(ζ, 0, 0)": {"ζ = 0": [0, 0, 0, 88, 127, 127, 130, 153, 184, 205, 238, 263, 270, 279, 342, 387, 409, 483, 486, 525, 558, 570, 611, 616, 643, 657, 685, 703, 729, 736], "ζ = 1/2*": [32, 64, 67, 88, 124, 124, 126, 136, 178, 183, 213, 242, 261, 331, 346, 355, 415, 422, 475, 527, 561, 574, 617, 624, 637, 637, 679, 714, 718, 738], "ζ = 1": [39, 46, 92, 114, 116, 148, 152, 154, 160, 181, 201, 222, 313, 322, 359, 369, 405, 409, 444, 562, 578, 588, 591, 591, 607, 629, 674, 711, 721, 736]}, "(0, ζ, 0)": {"ζ = 0": [0, 0, 0, 88, 127, 127, 130, 153, 184, 205, 238, 263, 270, 279, 342, 387, 409, 483, 486, 525, 558, 570, 611, 616, 643, 657, 685, 703, 729, 736], "ζ = 1/2*": [26, 49, 92, 96, 119, 121, 124, 145, 181, 197, 206, 257, 295, 327, 332, 379, 388, 458, 462, 549, 562, 572, 600, 623, 624, 638, 687, 695, 732, 734], "ζ = 1": [39, 46, 92, 114, 116, 148, 152, 154, 160, 181, 201, 222, 313, 322, 359, 369, 405, 409, 444, 562, 578, 588, 591, 591, 607, 629, 674, 711, 721, 736]}, "(0, 0, ζ)": {"ζ = 0": [0, 0, 0, 88, 127, 127, 130, 153, 184, 205, 238, 263, 270, 279, 342, 387, 409, 483, 486, 525, 558, 570, 611, 616, 643, 657, 685, 703, 729, 736], "ζ = 1/4": [66, 71, 87, 114, 136, 163, 172, 190, 195, 196, 221, 254, 271, 302, 332, 400, 442, 446, 472, 500, 556, 559, 606, 609, 636, 642, 665, 697, 708, 728], "ζ = 1/2": [74, 126, 138, 149, 155, 177, 186, 212, 213, 219, 225, 261, 267, 324, 391, 400, 430, 458, 474, 488, 532, 535, 587, 607, 621, 626, 635, 667, 732, 746]}}, "density_of_states": {"bin_width_cm-1": 40, "percent_of_modes": [1, 3, 6, 10, 9, 6, 6, 3, 3, 5, 5, 5, 3, 3, 7, 10, 5, 5, 5], "percent_imaginary": 2.1}, "mean_frequency_cm-1": null, "zero_point_energy_meV_per_atom": null, "vibrational_entropy_J_per_K_mol_atoms": null, "isochoric_heat_capacity_J_per_K_mol_atoms": null}, "structure": {"cell": {"a": 7.1, "b": 10.022, "c": 3.121}, "sites": [["Zn", "2a", 0, 0, 0], ["Pt", "4f", 0.25, 0.25, 0.5], ["Rh", "2b", 0.5, 0, 0], ["O", "4j", 0, 0.1487, 0.5], ["O", "8p", 0.2067, 0.3719, 0]], "relaxed_in": "r²SCAN", "starting_structure": "a calculated one from the Open Quantum Materials Database"}, "ground_state": {"method": "r²SCAN", "program": "our DFT code", "energy_above_hull_meV_per_atom": 69, "magnetic_order": "ferromagnetic", "kind_of_order_is_decided_in_this_method": false}, "notes_on_the_results": {"notes": ["The imaginary modes weren't calculated again with more k-points, although too few can make one where the bands are steep.", "There are imaginary modes at 3 of the 9 wavevectors that were calculated. The lowest calculated mode is 152i cm⁻¹ at q = (1/2, 1/2, 1/4). It has 49% of its kinetic energy on Zn, 28% on O and 13% on Rh. Zn moves furthest. So in r²SCAN the crystal would distort at 0 K, but that functional can invent such a mode in a magnetic metal. In our test it gave a stable ferromagnet (hcp Co) a mode of about 250i cm⁻¹ in two codes, where PBEsol has a real one at 266 cm⁻¹.", "The sums over the modes don't count as values, since they need every mode to be real. With every imaginary mode, which is 2.1% of all, taken as a real one of the same size, the sums over the zone give a mean frequency of 382 cm⁻¹, a zero-point energy of 71.1 meV per atom, and at 298 K an entropy of 19.0 and a heat capacity of 18.4 J/(K·mol of atoms).", "It's calculated as a metal, without LO–TO splitting, so if the real crystal has a gap, the top of each band of modes may be too low.", "The forces are those of its calculated ferromagnetic order at 0 K.", "The remaining notes are on the crystal's structure and ground state.", "The magnetic order is undecided, since the lowest states are too close to rank with confidence."]}, "run_times": {"this_property": ["Our DFT code, r²SCAN single point, 67 runs (spin-polarised): from 15 s (10 atoms, 576 k-points) to 5.8 min (40 atoms, 144 k-points) on 16 vCPUs, summing to 1.8 h.", "phonopy, phonon spectrum and thermal properties from given force constants (10 atoms): 2 s on 4 vCPUs (Intel Xeon).", "phonopy, phonon density of states from given force constants (10 atoms): 1 s on 4 vCPUs (Intel Xeon).", "phonopy, phonon dispersion from given force constants (10 atoms): 1 s on 4 vCPUs (Intel Xeon).", "Together these used 28 vCPU-hours."]}}